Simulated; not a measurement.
{"subject": "A step of wet etching: the Si–Si bond of Si(OH)–Si across the dimer of a nine-atom cage cut from Si(100) and capped with H, attacked in water by peracetic acid, as an oxidant, with 3 further water molecules", "context": "The cluster is a free molecule that stands for one site of silicon, with no lattice to hold it. The etchant is met in mixtures of HF, H₂O₂ and acetic acid. Clusters and etchants are crossed systematically, so this needn't be a workable etch, and one step's rate isn't a film's etch rate.", "cluster_smiles": "O[Si:1]12[SiH2][SiH]3[SiH2][SiH]([SiH2]1)[SiH2][SiH:2]2[SiH2]3", "etchant_smiles": "[OH:3][O:4]C(C)=O", "numbered_atoms": "1 is the centre, 2 leaves it, and 3 or an atom like it attacks, and parts from 4. Protons on N, O, S and halogens are free to move, so the names are of the starting forms.", "total_charge": 0, "method": {"search": "A learned potential (OrbMol-v2), with a correction for the solvent that we fitted to DFT, searched at random for the complexes, intermediates and saddles, with protons passing directly or by way of the other molecules. It kept only paths on which the named etchant breaks the named bond, though a water may bind the centre too, and which leave the cluster's other bonds whole. So an attack by another of the molecules, on another bond or on a capping group may be faster. Most of that search ran on a quicker network that we taught to copy the potential, which then refined the lowest. All structures are closed shells, so no path by way of radicals, or of the solid's own electrons and holes, was searched.", "structures_and_vibrations": "B3LYP-D4 in PySCF, in a C-PCM continuum of water with SMD's radii (but at least 2 Å for metals), then converged the lowest candidates, followed each saddle downhill to both its ends by relaxations in short steps, and gave the vibrations, by differences of its forces. Its basis is def2-SVP on H to F, and def2-TZVP on heavier atoms without the main groups' f functions, with diffuse functions on N, chalcogens and halogens. Every structure, vibration and energy here is from DFT or beyond. ", "energies": "Final energies are single points by PySCF, in the def2-TZVPD basis with density fitting, in SMD's continuum of water at 25 °C, with SMD18's radii for Br and I and at least 2 Å for each metal. Elements past Kr have def2's scalar-relativistic core potentials, and there is no other relativity, no spin–orbit coupling and no counterpoise correction. The second continuum is C-PCM, with 1.2 times the van der Waals radii (1.32 Å for H, and at least 2.4 Å for metals) and no surface tensions. The values in a vacuum are on the same structures. There most ions with two or more negative charges don't bind their last electrons, which only the basis holds in. CCSD(T) is a composite estimate of its basis limit in a vacuum, with ωB97M-V's solvation energy added: Hartree–Fock in quadruple zeta, MP2's correlation extrapolated from triple and quadruple zeta (both by PySCF), and Psi4's DLPNO-CCSD(T) less its local MP2 in triple zeta, with its normal cut-offs, but for a tight one on pairs and looser ones on triples. The bases are jun-cc-pV(n+d)Z for H, B to F and Al to Cl, cc-pwCVnZ for the d block, and aug-cc-pwCVnZ less its highest diffuse shell for the heavier p block, with core potentials from Cu on. The d block's outer cores and the heavier p block's d shells are correlated, and other cores are frozen. On 14 small reactions of ours, the local approximation was 0.014 eV (0.6% of their mean size) from canonical CCSD(T) on average, and at most 0.04 eV (3%), and bound every complex a little too weakly.", "charges_and_bond_orders": "Charges, Wiberg's bond orders (both in intrinsic atomic orbitals) and frontier levels are ωB97M-V's in SMD. Atoms are numbered by their lines in that point's own structure, and angles are in degrees.", "free_energies": "A free energy adds to each method's energy the zero-point and thermal terms of a rigid rotor and harmonic oscillator, with Grimme's free-rotor entropy for soft modes, at 1 mol/L. Each state is the lowest arrangement that was found for it, with no symmetry number or entropy of conformers, so values are for one bond. Changes of conformer and of hydrogen bonds, the moves of protons away from an intermediate's centre or within the reactants' and products' complexes, and a metal's uptake of water are all taken to be fast.", "barriers_and_rates": "The barrier is the largest rise in free energy along the path, from the separate reactants, their complex, or any intermediate that is reached before that rise's top. B3LYP-D4, with estimated thermal terms, judges which minima off the path are so reached. But where such a minimum seemed deep enough to raise the barrier, and its way in lay within about 30 kJ/mol of that top, ωB97M-V at 25 °C settles it for all methods. Every method's barrier is along the path that is lowest by ωB97M-V, which needn't be its own lowest. Rates are Eyring's, with no tunnelling or recrossing. The continuum is that of pure water at 25 °C at every temperature, which is a rough stand-in for a hot or concentrated bath, and its own entropy is counted in the energy. Bringing molecules together costs a gas's entropy here, so a barrier from the separate reactants probably grows too fast with temperature, by roughly 15 kJ/mol in 100 K, and these rates give no reliable activation energy."}, "known_errors": "These calculations missed their check against measurements, in every method. On 31 measured rates of molecules in water, ωB97M-V's barriers are 13 kJ/mol (17%) off on average, which is over a hundredfold in rate. It orders 49 of 53 clearly different pairs of molecules' rates rightly, but its differences are about as far off as the measured ones are large. Against 19 etch rates of Si, Ge and their compounds, each taken as one site's barrier, it's 27 kJ/mol (30%) off, and orders only 16 of 21 clear pairs rightly, so it doesn't predict selectivities. Its 22 activation energies are 30 kJ/mol (51%) too low on average. No molecule tested an oxidation, fluoride's attack on Si, or any bond of Si or Ge but Si–O, and nothing tested HfO₂, ZrO₂, a low-k film or any III–V compound but AlN. For Si–Si and Si–H bonds, ωB97M-V's barriers are 4 kJ/mol (5%) off on average against five etch rates of silicon, in baths with no oxidant. In our oxidations by peroxides, ωB97M-V is on average 14 kJ/mol (about 12% of the barrier) above CCSD(T) at 100 highest saddles whose O–O is over 1.7 Å, by up to 49, but on average level with it at 292 shorter ones. So a barrier with a long O–O is probably too high, and its choice between two mechanisms with unlike O–O lengths is unreliable. The products' complex is the lowest oxidised form that was found, which may lie further steps beyond the last saddle. In our own tests, three new searches in place of the one, with an earlier and less thorough way of following them up, moved 102 barriers by 4 kJ/mol (6%) on average, 13 of them by over 10, and by at most 26. Converging and vibrating the structures again in a triple-zeta basis on every atom moved 21 smaller cases' barriers by 1.2 kJ/mol (1.4%) on average, and by at most 4. The forces leave out the grid's response. Adding it, on a finer grid, moved 34 structures' free energies by 0.3 kJ/mol on average (0.4% of a typical barrier), and by at most 3.", "separate_reactants": {"about": "The zero of every level is the cluster alone at 1 mol/L, and the etchant together with its waters at 1 mol/L, each in the continuum.", "cluster": {"centre": "Si2", "centre's_charge": 0.56, "centre's_neighbours": [{"atoms": "Si2–Si8", "group": "SiH(Si)(Si), which leaves", "length_ang": 2.385, "bond_order": 0.92, "charge": -0.01}, {"atoms": "Si2–O1", "group": "OH", "length_ang": 1.675, "bond_order": 0.75, "charge": -0.89, "hydrogen_bonds_accepted": 0, "angle_from_the_leaving_atom": 115}, {"atoms": "Si2–Si3", "group": "SiH₂(Si)", "length_ang": 2.351, "bond_order": 0.97, "charge": 0.21, "angle_from_the_leaving_atom": 105}, {"atoms": "Si2–Si10", "group": "SiH₂(Si)", "length_ang": 2.359, "bond_order": 0.94, "charge": 0.19, "angle_from_the_leaving_atom": 104}], "highest_filled_eV": -8.771, "lowest_empty_eV": 0.024}, "etchant_with_its_waters": {"molecules": "C₂H₄O₃ + 3 H₂O", "highest_filled_eV": -11.032}}, "mechanism": "oxidation in several steps", "lowest_path_found": [{"point": "the reactants' complex", "molecules": "Si₉H₁₄O + C₂H₄O₃ + 3 H₂O", "free_energy_at_25_C_kJ_per_mol": {"ωB97M-V": 11.4, "PBE0-D3(BJ)": 8.1, "r²SCAN-D4": 11.4, "LC-ωPBE-D3(BJ)": 9.2, "ωB97M-V in C-PCM": 23.4}, "energy_without_thermal_terms_by_ωB97M-V_kJ_per_mol": -48.5, "centre": "Si2", "centre's_charge": 0.54, "centre's_neighbours": [{"atoms": "Si2–Si9", "group": "SiH(Si)(Si), which leaves", "length_ang": 2.386, "bond_order": 0.93, "charge": -0.01}, {"atoms": "Si2–O1", "group": "OH", "length_ang": 1.672, "bond_order": 0.76, "charge": -0.87, "hydrogen_bonds_accepted": 1, "angle_from_the_leaving_atom": 115}, {"atoms": "Si2–Si3", "group": "SiH₂(Si)", "length_ang": 2.354, "bond_order": 0.97, "charge": 0.22, "angle_from_the_leaving_atom": 105}, {"atoms": "Si2–Si7", "group": "SiH₂(Si)", "length_ang": 2.359, "bond_order": 0.95, "charge": 0.2, "angle_from_the_leaving_atom": 104}]}, {"point": "saddle 1", "what": "Between the two ends of its descents, Si2–O11 forms and H39 moves from O11 to O17.", "unstable_mode_per_cm": "126i", "that_mode_mostly_changes": ["Si2–O11", "O11–H39"], "free_energy_at_25_C_kJ_per_mol": {"ωB97M-V": 71.6, "PBE0-D3(BJ)": 71.5, "r²SCAN-D4": 62.1, "LC-ωPBE-D3(BJ)": 76.0, "ωB97M-V in C-PCM": 87.6}, "energy_without_thermal_terms_by_ωB97M-V_kJ_per_mol": 10.4, "note": "By ωB97M-V, with the thermal terms, it lies under a neighbouring minimum, and so is no barrier from that side.", "centre": "Si2", "centre's_charge": 0.66, "centre's_neighbours": [{"atoms": "Si2–Si9", "group": "SiH(Si)(Si), which leaves", "length_ang": 2.377, "bond_order": 0.92, "charge": 0.01}, {"atoms": "Si2–O1", "group": "OH", "length_ang": 1.705, "bond_order": 0.69, "charge": -0.85, "hydrogen_bonds_accepted": 1, "angle_from_the_leaving_atom": 122}, {"atoms": "Si2–Si3", "group": "SiH₂(Si)", "length_ang": 2.429, "bond_order": 0.85, "charge": 0.09, "angle_from_the_leaving_atom": 99}, {"atoms": "Si2–Si7", "group": "SiH₂(Si)", "length_ang": 2.363, "bond_order": 0.93, "charge": 0.19, "angle_from_the_leaving_atom": 108}, {"atoms": "Si2–O11", "group": "O(O)", "length_ang": 2.19, "bond_order": 0.22, "charge": -0.49, "hydrogen_bonds_accepted": 1, "angle_from_the_leaving_atom": 84}], "other_changing_bonds": [{"atoms": "O11–H39", "length_ang": 1.382, "bond_order": 0.28}, {"atoms": "O17–H39", "length_ang": 1.086, "bond_order": 0.56}]}, {"point": "intermediate 1", "what": "an adduct", "molecules": "Si₉C₂H₁₇O₄⁻ + H₃O⁺ + 2 H₂O", "free_energy_at_25_C_kJ_per_mol": {"ωB97M-V": 72.0, "PBE0-D3(BJ)": 69.2, "r²SCAN-D4": 52.9, "LC-ωPBE-D3(BJ)": 83.8, "ωB97M-V in C-PCM": 80.7}, "energy_without_thermal_terms_by_ωB97M-V_kJ_per_mol": 4.4, "centre": "Si2", "centre's_charge": 0.76, "centre's_neighbours": [{"atoms": "Si2–Si9", "group": "SiH(Si)(Si), which leaves", "length_ang": 2.385, "bond_order": 0.9, "charge": -0.03}, {"atoms": "Si2–O1", "group": "OH", "length_ang": 1.73, "bond_order": 0.64, "charge": -0.83, "hydrogen_bonds_accepted": 1, "angle_from_the_leaving_atom": 119}, {"atoms": "Si2–Si3", "group": "SiH₂(Si)", "length_ang": 2.48, "bond_order": 0.78, "charge": 0.05, "angle_from_the_leaving_atom": 97}, {"atoms": "Si2–Si7", "group": "SiH₂(Si)", "length_ang": 2.397, "bond_order": 0.86, "charge": 0.16, "angle_from_the_leaving_atom": 107}, {"atoms": "Si2–O11", "group": "O(O)", "length_ang": 1.863, "bond_order": 0.42, "charge": -0.52, "hydrogen_bonds_accepted": 1, "angle_from_the_leaving_atom": 93}]}, {"point": "saddle 2", "what": "Between the two ends of its descents, Si9–O11 forms, Si2–Si9 breaks and O11–O12 breaks.", "unstable_mode_per_cm": "296i", "that_mode_mostly_changes": ["O11–O12", "Si9–O11"], "free_energy_at_25_C_kJ_per_mol": {"ωB97M-V": 77.6, "PBE0-D3(BJ)": 70.5, "r²SCAN-D4": 43.2, "LC-ωPBE-D3(BJ)": 95.5, "ωB97M-V in C-PCM": 86.0}, "energy_without_thermal_terms_by_ωB97M-V_kJ_per_mol": 13.5, "centre": "Si2", "centre's_charge": 0.78, "centre's_neighbours": [{"atoms": "Si2–Si9", "group": "SiH(Si)(Si), which leaves", "length_ang": 2.473, "bond_order": 0.76, "charge": -0.01}, {"atoms": "Si2–O1", "group": "OH", "length_ang": 1.732, "bond_order": 0.63, "charge": -0.83, "hydrogen_bonds_accepted": 1, "angle_from_the_leaving_atom": 134}, {"atoms": "Si2–Si3", "group": "SiH₂(Si)", "length_ang": 2.364, "bond_order": 0.91, "charge": 0.15, "angle_from_the_leaving_atom": 106}, {"atoms": "Si2–Si7", "group": "SiH₂(Si)", "length_ang": 2.453, "bond_order": 0.81, "charge": 0.06, "angle_from_the_leaving_atom": 95}, {"atoms": "Si2–O11", "group": "O(O)", "length_ang": 1.81, "bond_order": 0.47, "charge": -0.53, "hydrogen_bonds_accepted": 1, "angle_from_the_leaving_atom": 72}], "other_changing_bonds": [{"atoms": "Si9–O11", "length_ang": 2.584, "bond_order": 0.11}, {"atoms": "O11–O12", "length_ang": 1.56, "bond_order": 0.82}]}, {"point": "the products' complex", "molecules": "Si₉H₁₄O₂ + C₂H₄O₂ + 3 H₂O", "free_energy_at_25_C_kJ_per_mol": {"ωB97M-V": -496.1, "PBE0-D3(BJ)": -474.5, "r²SCAN-D4": -483.0, "LC-ωPBE-D3(BJ)": -490.7, "ωB97M-V in C-PCM": -493.2}, "energy_without_thermal_terms_by_ωB97M-V_kJ_per_mol": -562.1, "centre": "Si2", "centre's_charge": 1.07, "centre's_neighbours": [{"atoms": "Si2–Si9", "group": "SiH(O)(Si)(Si), which leaves", "length_ang": 3.142, "bond_order": 0, "charge": 0.68}, {"atoms": "Si2–O1", "group": "OH", "length_ang": 1.649, "bond_order": 0.79, "charge": -0.88, "hydrogen_bonds_accepted": 1}, {"atoms": "Si2–Si3", "group": "SiH₂(Si)", "length_ang": 2.356, "bond_order": 0.91, "charge": 0.15}, {"atoms": "Si2–Si7", "group": "SiH₂(Si)", "length_ang": 2.352, "bond_order": 0.93, "charge": 0.17}, {"atoms": "Si2–O11", "group": "O(Si)", "length_ang": 1.66, "bond_order": 0.7, "charge": -1.0, "hydrogen_bonds_accepted": 0}]}], "barrier": {"at_25_C_kJ_per_mol": {"ωB97M-V": 77.6, "PBE0-D3(BJ)": 71.5, "r²SCAN-D4": 62.1, "LC-ωPBE-D3(BJ)": 95.5, "ωB97M-V in C-PCM": 87.6}, "range_over_the_methods_kJ_per_mol": 33.4, "that_range_as_percent_of_ωB97M-V's_barrier": 43, "by_ωB97M-V_it_runs": "from the separate reactants to saddle 2", "its_parts_by_ωB97M-V_kJ_per_mol": {"energy_in_a_vacuum": 10.2, "the_continuum": 3.4, "zero_point_energy": 3.8, "thermal_enthalpy": -2.1, "minus_T_times_entropy": 62.3}, "the_same_rise_by_the_structures'_B3LYP-D4_kJ_per_mol": 72.9}, "rates": [{"celsius": 25, "barrier_by_ωB97M-V_kJ_per_mol": 77.6, "log10_of_the_rate_per_second_with_1_mol_per_L_of_etchant": {"ωB97M-V": -0.8, "PBE0-D3(BJ)": 0.3, "r²SCAN-D4": 1.9, "LC-ωPBE-D3(BJ)": -3.9, "ωB97M-V in C-PCM": -2.5}, "log10_of_the_dilute_rate_constant_from_the_separate_reactants_by_ωB97M-V_L_per_mol_s": -0.8}, {"celsius": 80, "barrier_by_ωB97M-V_kJ_per_mol": 89.3, "log10_of_the_rate_per_second_with_1_mol_per_L_of_etchant": {"ωB97M-V": -0.3, "PBE0-D3(BJ)": 0.6, "r²SCAN-D4": 2.0, "LC-ωPBE-D3(BJ)": -3.0, "ωB97M-V in C-PCM": -1.8}}], "net_reaction": {"about": "That bond's reaction with the neutral reagent, between separate molecules in the continuum with no explicit water, each at 1 mol/L but for water, which is pure. The path's own products may differ from these, as by taking up water. Against eight measured equilibria, ωB97M-V's net reactions are 28 kJ/mol (109%) too favourable for the four in which HF replaces a borate's OH, and 6 (47%) off on average for the rest.", "smiles": "CC(=O)OO + O[Si]12[SiH2][SiH]3[SiH2][SiH]([SiH2][SiH]1[SiH2]3)[SiH2]2 >> CC(=O)O + O[Si]12O[SiH]3[SiH2][SiH]([SiH2][SiH]([SiH2]3)[SiH2]1)[SiH2]2", "free_energy_at_25_C_kJ_per_mol": {"ωB97M-V": -509.8, "PBE0-D3(BJ)": -481.5, "r²SCAN-D4": -490.1, "LC-ωPBE-D3(BJ)": -502.8, "CCSD(T)": -512.5, "ωB97M-V in C-PCM": -509.8}, "energy_without_thermal_terms_by_ωB97M-V_kJ_per_mol": -517.5}, "other_saddles_or_held_points": {"about": "These are the structures' own B3LYP-D4 energies, with no thermal terms, above the reactants' complex. None is on the paths above.", "list": [{"between": ["the reactants' complex", "the products' complex"], "is_a_saddle": true, "energy_kJ_per_mol": 67.2, "changing_bonds_ang": ["Si–Si 2.46", "Si–O 1.97", "Si–O 2.53", "O–O 1.60", "O–H 1.56"]}, {"between": ["intermediate 1", "an adduct"], "is_a_saddle": true, "energy_kJ_per_mol": 68.0, "changing_bonds_ang": ["O–H 1.26", "O–H 1.16"]}, {"between": ["the reactants' complex", "an adduct"], "is_a_saddle": true, "energy_kJ_per_mol": 71.2, "changing_bonds_ang": ["Si–O 2.39"]}]}, "starts_in_the_search": 7351, "series": ["A bond across the dimer of a nine-atom cage cut from Si(100) and capped with H, in which what changes is the centre's groups", "Si–Si bonds of a centre with OH in cages cut from silicon, in which what changes is the site", "Si(OH)–Si across the dimer of a nine-atom cage cut from Si(100) and capped with H with each etchant"], "structures_ang": {"the separate cluster": ["O 1.632 2.404 2.066", "Si 0.720 1.364 1.121", "Si -0.657 0.031 2.483", "Si -0.992 -1.826 1.080", "Si -2.160 -1.159 -0.849", "Si -1.082 0.624 -1.941", "Si 1.153 0.042 -2.372", "Si 1.981 -0.185 -0.182", "Si 1.240 -2.302 0.526", "Si -0.736 2.389 -0.426", "H 2.243 3.008 1.614", "H 0.052 -0.396 3.721", "H -1.915 0.724 2.873", "H -1.702 -2.949 1.753", "H -3.542 -0.747 -0.473", "H -2.273 -2.315 -1.782", "H -1.847 1.025 -3.154", "H 1.828 1.151 -3.103", "H 1.306 -1.205 -3.169", "H 3.453 0.009 -0.069", "H 1.387 -3.340 -0.531", "H 1.971 -2.763 1.740", "H -0.075 3.524 -1.130", "H -1.987 2.892 0.205"], "the reactants' complex": ["O 0.879 1.730 1.188", "Si 0.530 0.100 1.056", "Si -1.446 -0.472 2.200", "Si -2.087 -2.405 1.027", "Si -0.473 -4.079 1.386", "Si 1.683 -3.339 0.803", "Si 2.179 -1.339 1.934", "Si 1.638 -2.536 -1.402", "Si 0.210 -0.677 -1.177", "Si -1.936 -1.640 -1.190", "O -0.727 3.753 0.659", "O -2.052 3.235 0.785", "C -2.504 2.632 -0.339", "C -3.919 2.178 -0.160", "O -1.828 2.482 -1.336", "O 2.660 2.682 -0.438", "O 4.279 0.568 -1.188", "O 0.700 3.376 -2.238", "H 1.635 2.076 0.604", "H -2.491 0.577 2.072", "H -1.200 -0.720 3.647", "H -3.438 -2.903 1.406", "H -0.492 -4.482 2.821", "H -0.814 -5.283 0.576", "H 2.682 -4.420 1.037", "H 2.123 -1.455 3.417", "H 3.550 -0.891 1.554", "H 1.121 -3.526 -2.386", "H 3.010 -2.139 -1.826", "H 0.422 0.360 -2.221", "H -2.050 -2.736 -2.191", "H -3.009 -0.648 -1.465", "H -0.148 3.094 -1.833", "H -4.525 2.606 -0.973", "H -3.940 1.082 -0.258", "H -4.327 2.473 0.814", "H 3.215 1.940 -0.774", "H 2.030 2.911 -1.164", "H 4.374 0.003 -0.404", "H 3.897 -0.019 -1.859", "H -0.153 2.964 0.913", "H 0.745 2.889 -3.075"], "saddle 1": ["O 1.249 0.530 -1.831", "Si 0.677 -0.595 -0.686", "Si 2.061 -2.489 -1.318", "Si 2.272 -3.781 0.630", "Si 0.156 -4.621 1.205", "Si -1.434 -2.891 1.200", "Si -1.376 -1.752 -0.861", "Si -0.695 -1.241 2.697", "Si 1.242 -0.453 1.618", "Si 2.875 -2.067 2.116", "O -0.693 1.047 -0.215", "O -0.001 2.282 0.072", "C -0.559 2.992 1.067", "C 0.199 4.268 1.293", "O -1.553 2.645 1.674", "O -2.481 4.454 -1.468", "O -2.175 1.902 -1.989", "O -0.370 1.533 -3.798", "H 2.078 0.268 -2.260", "H 1.539 -3.305 -2.457", "H 3.445 -2.073 -1.718", "H 3.266 -4.891 0.562", "H 0.191 -5.262 2.550", "H -0.243 -5.673 0.226", "H -2.785 -3.435 1.523", "H -2.601 -0.915 -0.990", "H -1.368 -2.704 -2.008", "H -0.408 -1.799 4.049", "H -1.724 -0.178 2.857", "H 1.618 0.913 2.077", "H 4.251 -1.593 1.790", "H 2.865 -2.464 3.552", "H -0.568 0.827 -4.432", "H -0.435 5.104 0.956", "H 1.149 4.289 0.745", "H 0.376 4.388 2.372", "H -1.685 4.824 -1.053", "H -3.186 4.595 -0.816", "H -1.570 1.490 -1.187", "H -1.567 1.811 -2.800", "H 0.261 1.134 -3.146", "H -2.294 2.887 -1.798"], "intermediate 1": ["O 0.970 0.703 -1.899", "Si 0.458 -0.380 -0.651", "Si 1.869 -2.225 -1.520", "Si 2.594 -3.459 0.341", "Si 0.729 -4.494 1.319", "Si -0.999 -2.926 1.585", "Si -1.437 -1.836 -0.460", "Si -0.168 -1.185 2.921", "Si 1.454 -0.229 1.511", "Si 3.297 -1.673 1.690", "O -0.860 0.865 -0.224", "O -0.359 2.251 -0.054", "C -1.130 3.019 0.718", "C -2.279 2.410 1.448", "O -0.819 4.207 0.754", "O 0.231 4.784 -1.800", "O -2.585 1.725 -2.182", "O -0.323 2.593 -3.037", "H 1.729 0.405 -2.421", "H 1.228 -3.129 -2.527", "H 3.115 -1.726 -2.196", "H 3.666 -4.466 0.085", "H 1.078 -5.089 2.641", "H 0.264 -5.611 0.446", "H -2.207 -3.591 2.156", "H -2.794 -1.223 -0.378", "H -1.486 -2.823 -1.576", "H 0.386 -1.674 4.215", "H -1.256 -0.219 3.242", "H 1.774 1.166 1.935", "H 4.535 -1.073 1.111", "H 3.599 -2.043 3.101", "H 0.246 1.864 -2.588", "H -1.934 1.557 2.050", "H -3.009 2.021 0.723", "H -2.747 3.171 2.083", "H -0.079 4.690 -0.870", "H -0.232 5.560 -2.152", "H -2.130 1.249 -1.446", "H -2.980 1.032 -2.735", "H -0.122 3.479 -2.557", "H -1.282 2.323 -2.802"], "saddle 2": ["O -0.290 1.026 -2.091", "Si -0.050 -0.235 -0.929", "Si 2.148 -1.031 -0.577", "Si 1.855 -2.783 0.967", "Si 0.876 -4.610 -0.139", "Si -1.107 -3.950 -1.208", "Si -0.735 -2.012 -2.474", "Si -2.577 -2.987 0.339", "Si -1.370 -1.074 0.987", "Si 0.252 -1.934 2.455", "O 0.015 1.019 0.374", "O 0.914 2.253 0.053", "C 1.398 2.861 1.125", "C 1.225 2.239 2.471", "O 1.975 3.931 0.919", "O -2.057 2.840 0.643", "O 0.749 5.065 -1.341", "O -1.183 3.401 -1.705", "H -0.447 0.742 -3.003", "H 3.067 -0.013 0.012", "H 2.803 -1.546 -1.815", "H 3.118 -3.217 1.634", "H 0.598 -5.706 0.834", "H 1.825 -5.157 -1.151", "H -1.696 -5.094 -1.963", "H 0.254 -2.258 -3.572", "H -2.030 -1.720 -3.174", "H -3.855 -2.640 -0.347", "H -2.916 -3.846 1.509", "H -2.265 -0.105 1.682", "H -0.283 -2.993 3.358", "H 0.845 -0.873 3.317", "H -0.786 2.475 -1.901", "H 0.154 2.165 2.709", "H 1.624 1.215 2.465", "H 1.737 2.850 3.223", "H -2.955 2.475 0.677", "H -1.453 2.064 0.708", "H 1.348 5.112 -2.102", "H 1.295 4.709 -0.600", "H -0.401 4.058 -1.584", "H -1.621 3.281 -0.786"], "the products' complex": ["O -0.389 1.052 -2.400", "Si 0.119 -0.270 -1.556", "Si 2.453 -0.365 -1.250", "Si 2.779 -2.067 0.337", "Si 1.931 -4.093 -0.501", "Si -0.353 -3.931 -1.040", "Si -0.652 -2.220 -2.623", "Si -1.548 -3.224 0.856", "Si -0.671 -1.100 1.369", "Si 1.505 -1.431 2.206", "O -0.567 -0.223 -0.045", "O 0.965 2.764 1.040", "C 0.113 2.756 1.925", "C 0.413 2.423 3.358", "O -1.160 3.041 1.714", "O -2.038 3.871 -0.636", "O 0.512 3.399 -1.601", "O -3.040 1.809 -2.072", "H -0.006 1.948 -2.141", "H 2.993 0.925 -0.741", "H 3.134 -0.686 -2.535", "H 4.219 -2.239 0.685", "H 2.120 -5.163 0.519", "H 2.695 -4.488 -1.717", "H -0.842 -5.246 -1.543", "H 0.122 -2.485 -3.866", "H -2.094 -2.096 -2.979", "H -3.004 -3.159 0.547", "H -1.350 -4.149 2.005", "H -1.536 -0.324 2.294", "H 1.484 -2.507 3.235", "H 2.073 -0.202 2.820", "H -2.145 1.442 -2.258", "H 1.475 2.182 3.483", "H 0.141 3.280 3.993", "H -0.206 1.570 3.676", "H -2.666 4.602 -0.533", "H -1.385 3.320 0.771", "H 0.768 3.182 -0.673", "H -0.366 3.815 -1.469", "H -3.479 1.136 -1.530", "H -2.518 3.151 -1.127"]}, "run_times": ["search by a learned potential (OrbMol-v2) plus a model of solvation (42 atoms): 1,634 s on 32 vCPUs (AMD EPYC).", "convergence of saddles, with the descents to their ends, by B3LYP-D4 in C-PCM water, in PySCF, 5 runs (42 atoms): 1,884 to 3,878 s each on 32 vCPUs (AMD EPYC, Intel Xeon).", "relaxation of the lowest candidates by B3LYP-D4 in C-PCM water, in PySCF, 3 runs (42 atoms): 1,402 to 2,029 s each on 32 vCPUs (AMD EPYC).", "vibrations by B3LYP-D4 in C-PCM water, in PySCF, 17 runs (24 to 42 atoms): 649 to 1,947 s each on 32 vCPUs (AMD EPYC, Intel Xeon).", "def2-TZVPD single points in PySCF, in four functionals in SMD water, and in ωB97M-V also in C-PCM and a vacuum, 7 runs (42 atoms): 1,139 to 1,990 s each on 16 vCPUs (AMD EPYC).", "search by a learned potential (OrbMol-v2) plus a model of solvation, 3 runs (18 to 25 atoms): 30 to 634 s each on 16 vCPUs (AMD EPYC).", "relaxation of the lowest candidates by B3LYP-D4 in C-PCM water, in PySCF, 2 runs (24 to 25 atoms): 134 to 265 s each on 16 vCPUs (AMD EPYC).", "relaxation of the lowest candidates by B3LYP-D4 in C-PCM water, in PySCF, 3 runs (8 to 18 atoms): 30 to 246 s each on 4 vCPUs (AMD EPYC).", "vibrations by B3LYP-D4 in C-PCM water, in PySCF (18 atoms): 214 s on 16 vCPUs (AMD EPYC).", "search by a learned potential (OrbMol-v2) plus a model of solvation, 2 runs (8 to 9 atoms): 22 to 279 s each on 4 vCPUs (AMD EPYC).", "vibrations by B3LYP-D4 in C-PCM water, in PySCF, 2 runs (8 to 9 atoms): 50 to 58 s each on 4 vCPUs (AMD EPYC).", "def2-TZVPD single points in PySCF, in four functionals in SMD water, and in ωB97M-V also in C-PCM and a vacuum, 4 runs (8 to 24 atoms): 44 to 795 s each on 4 vCPUs (AMD EPYC).", "def2-TZVPD single points in PySCF, in four functionals in SMD water, and in ωB97M-V also in C-PCM and a vacuum (25 atoms): 425 s on 8 vCPUs (AMD EPYC)."]}